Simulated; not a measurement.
{"reaction": "Si(NEtMe)(OMe)3 → Si(OMe)3 + NEtMe", "what": "Loss of NEtMe from (ethylmethylamino)trimethoxysilane as a radical, in the gas", "ligands": {"NEtMe": "ethylmethylamido", "OMe": "methoxo"}, "about": "Each species is calculated as one uncharged molecule in vacuum, in its lowest form found, whatever its form in a real solid, liquid or vapour. Molecules are chosen to fill series, and some have never been made.", "series": ["Loss of NEtMe from M(NEtMe)(OMe)3 as a radical, in the gas", "Loss of X from Si(OMe)3X as a radical, in the gas", "Loss of NEtMe from Si(NEtMe)Z3 as a radical, in the gas"], "method": {"program": "The DFT code, in Gaussian basis sets, with all electrons and scalar relativity (X2C).", "structures": "Shapes, conformers and spins were searched with the learned potential OrbMol-v2. The lowest few of each spin were then relaxed in PBE0-D3(BJ), which also gave the harmonic vibrations. That used x2c-TZVPPall on C and H, and the energies' basis on other atoms.", "energies": "Single points on those structures, each with a search for lower electronic states, in x2c-TZVPPall (quadruple zeta from K on) with added diffuse functions, and with no counterpoise correction. Open shells are unrestricted, and so is a singlet where that lowers it. Each species has the spin that is lowest in ωB97M-V, which is the main method. ωB97M(2) is a double hybrid.", "CCSD(T)": "On restricted Hartree–Fock orbitals, in x2c-TZVPPall, plus MP2's change on going to x2c-QZVPPall with added diffuse functions. Hf to Hg instead have cc-pwCVTZ-PP and cc-pwCVQZ-PP, with core potentials. The valence is correlated, with any shells just under it, and the rest is frozen. It isn't extrapolated to a complete basis.", "thermal_terms": "An ideal gas at 1 bar, of rigid rotors with PBE0-D3(BJ)'s unscaled harmonic vibrations. The entropy of modes under about 100 cm⁻¹ is damped by Grimme's formula. Only one conformer counts, so entropies and free energies of floppy molecules are rough. All the methods share these terms, and the spin–orbit shift.", "charges_and_bond_orders": "Intrinsic charges and spin populations come from the DFT code's own form of intrinsic atomic orbitals, and bond orders are Wiberg–Mayer indices in similar orbitals.", "spin_orbit_coupling": "Only degenerate radicals' first-order lowering is counted, from their PBE0 orbitals, or for a free atom from the DFT code's built-in PBE atom."}, "check_against_measurements": "This reaction counts as unchecked, as the check had too few cases like it. On 36 measured main-group bond enthalpies (nearly all to H, halogens or alkyls, and none of them to Ga or In), ωB97M-V is off by a mean of 10 kJ/mol (3.1%), and passes the marks that were set beforehand.", "check_of_the_search": "Of 139 random reactions that were searched again, with 2.5 times the effort and other random starts, 0 of 263 species and 2 of 32 saddles came out over 4 kJ/mol lower. The largest fall in a barrier was 41 kJ/mol (13%). The reaction enthalpies moved by a mean of 0.1 kJ/mol (0.04%). That leaves out 1 whose repeat hadn't ended.", "products_less_reactants": {"enthalpy_at_298_K_kJ_per_mol": {"ωB97M-V": 434.0, "PBE0-D3(BJ)": 404.2, "r²SCAN-D4": 387.9, "ωB97M(2)": 432.2, "CCSD(T)": 432.2}, "agreement": "The 5 values agree on its sign. They span 46 kJ/mol, or 11% of ωB97M-V's.", "its_parts_kJ_per_mol": {"ωB97M-V electronic energy": 449.1, "spin–orbit shift": 0.0, "PBE0-D3(BJ) zero-point energy": -18.1, "heating to 298 K": 3.0}, "PBE0-D3(BJ)_entropy_at_298_K_J_per_mol_K": 204, "ωB97M-V_Gibbs_energy_at_1_bar_kJ_per_mol": {"298 K": 373, "500 K": 331, "700 K": 290}, "D3(BJ)_dispersion's_part_of_PBE0's_value_kJ_per_mol": 21.9}, "the_broken_bond_in_PBE0-D3(BJ)": {"ligand": "NEtMe", "distances_Å": {"Si–N": 1.699}, "bond_order": 0.84, "relaxed_force_constant_N_per_m": 458, "ligand's_intrinsic_charge_e": -0.35, "ligand's_Bader_charge_e": -0.77, "electronic_energy_to_part_the_unrelaxed_fragments_kJ_per_mol": 433, "their_relaxation_afterwards_kJ_per_mol": {"the rest": -5, "the ligand": -9}}, "ceilings_on_the_rate": {"method": "A rough ceiling, as no path was searched: the equilibrium constant, times the rate at which the two products would rejoin if every collision of hard spheres 5 Å across did so, and at most kT/h. A barrier to rejoining, a change of spin or the need to line up makes the real rate lower, perhaps by powers of ten. It's the forward rate alone, in the high-pressure limit, so a small molecule at a reactor's pressure can be far slower, and a surface far faster. The rates aren't checked against measurements, and an error of 10 kJ/mol changes one 8-fold at 300 °C. The methods share their entropies, whose error can be tenfold too, and isn't in the spread.", "200 °C": {"log10_of_the_rate_per_s": {"ωB97M-V": -27.4, "PBE0-D3(BJ)": -24.1, "r²SCAN-D4": -22.3, "ωB97M(2)": -27.2, "CCSD(T)": -27.2}, "spread_across_methods_in_powers_of_ten": 5.1, "in_ωB97M-V": {"set_by": "the products' parting", "ΔH_kJ_per_mol": 433, "log10_of_the_prefactor_of_exp(−ΔH/RT)_per_s": 20.4}}, "300 °C": {"log10_of_the_rate_per_s": {"ωB97M-V": -19.1, "PBE0-D3(BJ)": -16.3, "r²SCAN-D4": -14.9, "ωB97M(2)": -18.9, "CCSD(T)": -18.9}, "spread_across_methods_in_powers_of_ten": 4.2, "in_ωB97M-V": {"set_by": "the products' parting", "ΔH_kJ_per_mol": 432, "log10_of_the_prefactor_of_exp(−ΔH/RT)_per_s": 20.3}}, "400 °C": {"log10_of_the_rate_per_s": {"ωB97M-V": -13.2, "PBE0-D3(BJ)": -10.9, "r²SCAN-D4": -9.6, "ωB97M(2)": -13.1, "CCSD(T)": -13.1}, "spread_across_methods_in_powers_of_ten": 3.6, "in_ωB97M-V": {"set_by": "the products' parting", "ΔH_kJ_per_mol": 431, "log10_of_the_prefactor_of_exp(−ΔH/RT)_per_s": 20.2}}}, "species": [{"species": "Si(NEtMe)(OMe)3", "name": "(ethylmethylamino)trimethoxysilane", "formula": "C6H17NO3Si", "spin": "singlet", "starts_relaxed": {"by the learned potential": 40, "by DFT, until clearly higher": 3}, "in_PBE0-D3(BJ)": {"bonds_to_the_centre": [{"ligand": "NEtMe", "count": 1, "distances_Å": {"Si–N": 1.699}, "bond_order": 0.84, "relaxed_force_constant_N_per_m": 458, "ligand's_intrinsic_charge_e": -0.35}, {"ligand": "OMe", "count": 3, "distances_Å": {"Si–O": 1.637}, "bond_order": 0.75, "relaxed_force_constant_N_per_m": 466, "ligand's_intrinsic_charge_e": -0.46}], "angles_degrees": {"N–Si–O": [107, 109, 117], "O–Si–O": [105, 106, 114]}, "centre's_charge_e": {"intrinsic": 1.74, "Bader": 3.24}, "dipole_moment_D": 0.83, "highest_filled_level_eV": -6.37, "orbital_gap_eV": 6.19, "zero_point_energy_kJ_per_mol": 631.4, "entropy_at_298_K_J_per_mol_K": 537, "strongest_harmonic_infrared_bands_[cm⁻¹,km/mol]": [[1054, 143], [1144, 315], [1153, 257], [1217, 294], [3120, 125]], "atoms_Å": "Si 0.000 0.000 0.000; C -3.011 1.912 -0.624; C -1.517 2.191 -0.691; N -0.717 1.059 -1.118; C -0.817 0.743 -2.523; H -3.410 1.612 -1.594; H -3.218 1.113 0.091; H -3.554 2.804 -0.305; H -1.160 2.509 0.290; H -1.328 3.027 -1.378; H -0.506 1.599 -3.136; H -1.836 0.474 -2.828; H -0.172 -0.100 -2.770; C 2.331 -0.203 -1.296; O 1.198 -0.831 -0.743; H 2.962 -0.970 -1.748; H 2.054 0.522 -2.069; H 2.910 0.319 -0.529; C -1.631 -2.120 -0.107; O -0.971 -1.140 0.656; H -0.917 -2.764 -0.629; H -2.228 -2.736 0.567; H -2.301 -1.667 -0.845; C 0.825 0.408 2.522; O 0.511 0.916 1.245; H 1.040 1.251 3.179; H -0.007 -0.165 2.936; H 1.708 -0.238 2.485"}}, {"species": "Si(OMe)3", "name": "trimethoxosilicon", "formula": "C3H9O3Si", "spin": "doublet", "⟨S²⟩_in_ωB97M-V": 0.751, "starts_relaxed": {"by the learned potential": 32, "by DFT, until clearly higher": 2}, "in_PBE0-D3(BJ)": {"bonds_to_the_centre": [{"ligand": "OMe", "count": 3, "distances_Å": {"Si–O": 1.635}, "bond_order": 0.82, "relaxed_force_constant_N_per_m": 456, "ligand's_intrinsic_charge_e": -0.45}], "angles_degrees": {"O–Si–O": [108]}, "centre's_charge_e": {"intrinsic": 1.34, "Bader": 2.45}, "centre's_intrinsic_spin_population": 0.73, "dipole_moment_D": 0.55, "highest_filled_level_eV": -5.62, "orbital_gap_eV": 3.81, "zero_point_energy_kJ_per_mol": 335.6, "entropy_at_298_K_J_per_mol_K": 427, "strongest_harmonic_infrared_bands_[cm⁻¹,km/mol]": [[823, 181], [1141, 726], [1209, 246], [3029, 204], [3098, 80]], "atoms_Å": "Si 0.000 0.000 0.000; C 1.445 -1.307 1.879; O 1.193 -0.985 0.527; H 1.682 -0.411 2.458; H 2.299 -1.983 1.908; H 0.588 -1.808 2.337; C 0.248 -0.805 -2.572; O 0.193 0.224 -1.608; H 0.373 -0.341 -3.551; H 1.093 -1.473 -2.386; H -0.674 -1.394 -2.581; C -0.594 2.602 0.453; O 0.165 1.447 0.743; H -0.453 2.915 -0.584; H -1.661 2.433 0.629; H -0.255 3.400 1.113"}}, {"species": "NEtMe", "name": "ethylmethylaminyl radical", "formula": "C3H8N", "smiles": "CC[N]C", "spin": "doublet", "⟨S²⟩_in_ωB97M-V": 0.754}], "run_times": ["search over shapes, conformers and spins, with the learned potential OrbMol-v2, 3 runs (12 to 28 atoms): 22 to 134 s each on 4 vCPUs (AMD EPYC, Intel Xeon).", "PBE0-D3(BJ) relaxations and vibrations, in the DFT code (28 atoms): 166 s on 16 vCPUs (AMD EPYC).", "single points in four functionals, with PBE0's charges and bond orders, in the DFT code (28 atoms): 159 s on 16 vCPUs (AMD EPYC).", "PBE0-D3(BJ) relaxations and vibrations, in the DFT code (16 atoms): 60 s on 8 vCPUs (AMD EPYC).", "single points in four functionals, with PBE0's charges and bond orders, in the DFT code (16 atoms): 38 s on 8 vCPUs (AMD EPYC).", "PBE0-D3(BJ) relaxations and vibrations, in the DFT code (12 atoms): 32 s on 4 vCPUs (AMD EPYC).", "single points in four functionals, with PBE0's charges and bond orders, in the DFT code (12 atoms): 47 s on 4 vCPUs (AMD EPYC).", "CCSD(T) in a triple-zeta basis, and MP2 in a quadruple-zeta one, in the DFT code (28 atoms): 47 s on one H200.", "CCSD(T) in a triple-zeta basis, and MP2 in a quadruple-zeta one, in the DFT code (16 atoms): 532 s on 16 vCPUs (AMD EPYC).", "CCSD(T) in a triple-zeta basis, and MP2 in a quadruple-zeta one, in the DFT code (12 atoms): 94 s on 8 vCPUs (AMD EPYC).", "PBE0-D3(BJ) single points of the two unrelaxed fragments, in the DFT code (16 atoms): 9 s on 8 vCPUs (AMD EPYC)."]}